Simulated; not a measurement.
{"formula": "In2Ta3S6", "space_group": "R32", "property": "Bader charges", "method": {"name": "r²SCAN, with Bader's analysis of the density", "program": "our DFT code", "known_error": "In our tests on over 100 crystals, our DFT code's and VASP's mean charges of an element differed by 0.01 e in the median, and by about 0.3 e at most, in perchlorates, where our DFT code's match a calculation with all the electrons."}, "notes": ["A Bader charge is not an oxidation state: in a salt it's usually smaller, and in an alloy it also counts how the atoms share the space.", "Our own script averages the atoms' charges, and gives any maximum of the density on a bond between two like atoms of a non-metal or metalloid to those atoms.", "Electrons between the atoms, as in an electride, count as an atom's unless the density has a maximum there.", "The values leave out spin–orbit coupling."], "caution": "The crystal's structure or ground state is in some doubt; see the notes after the results.", "values": {"mean_charges_e": {"In": 0.64, "Ta": 1.71, "S": -1.07}, "mean_basin_volumes_Å3": {"In": 31.3, "Ta": 13.1, "S": 23.4}}, "structure": {"cell": {"a": 5.793, "c": 25.495}, "sites": [["In", "6c", 0, 0, 0.1419], ["Ta", "3a", 0, 0, 0], ["Ta", "6c", 0, 0, 0.3332], ["S", "18f", -0.0017, 0.331, 0.6058]], "relaxed_in": "r²SCAN", "starting_structure": "a calculated one from the Materials Project"}, "ground_state": {"method": "r²SCAN", "program": "our DFT code", "energy_above_hull_meV_per_atom": 0, "magnetic_order": "none"}, "notes_on_the_results": {"notes": ["The remaining notes are on the crystal's structure and ground state.", "The crystal's relaxation moved far from the starting structure."]}, "run_times": {"this_property": ["Our DFT code, r²SCAN single point with Bader charges (11 atoms, 392 k-points): 31 s on 4 vCPUs (AMD EPYC)."]}}